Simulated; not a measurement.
{"formula": "Sr2AlGeP", "space_group": "P2_1/m", "property": "self-trapping of a carrier as a small polaron", "of": {"carrier": "hole"}, "method": {"name": "r²SCAN+rVV10 supercell at one k-point, searched from several distortions in PBEsol, with the carrier's self-interaction avoided by taking its energy from an orbital of the distorted, neutral cell and its forces from a run with a twentieth of it", "program": "VASP 6.6.1, with our DFT code for the permittivities", "known_error": "In 34 cases in oxides and halides, of which only three were free holes, it agreed with measurement on whether a carrier traps itself."}, "notes": ["A starting distortion around a single atom was calculated for Ge and P, and for no other element.", "Only a few of the crystal's bonds and sites were distorted, so a trap elsewhere isn't ruled out."], "caution": "The crystal's structure or ground state is in some doubt; see the notes after the results.", "values": {"trapping_energy_eV": 0.0}, "structure": {"cell": {"a": 7.521, "b": 4.246, "c": 9.296, "beta": 107.16}, "sites": [["Sr", "2e", 0.176, 0.25, 0.4004], ["Sr", "2e", 0.2295, 0.25, 0.9625], ["Al", "2e", 0.5078, 0.25, 0.7311], ["Ge", "2e", 0.6812, 0.25, 0.3031], ["P", "2e", 0.8235, 0.25, 0.8238]], "relaxed_in": "r²SCAN+rVV10", "starting_structure": "a calculated one from the Alexandria database"}, "ground_state": {"method": "r²SCAN+rVV10", "program": "our DFT code", "energy_above_hull_meV_per_atom": 47, "magnetic_order": "none"}, "notes_on_the_results": {"notes": ["The supercell has 50 atoms, and its images lie 10.9 Å apart. In that cell, at one mean-value k-point, away from Γ, VASP relaxed two starting distortions with PBEsol, in which none bound the hole, and then the likeliest of them with r²SCAN+rVV10. In r²SCAN+rVV10, at that k-point, the undistorted cell's highest filled orbital is 49% on Ge, 35% on P, 10% on Sr and 7% on Al, counting only what lies within spheres about the atoms.", "No self-trapped hole was found. From the likeliest starting structure it spread too far to count as localised in both functionals, even when the forces that it exerts on the atoms were artificially increased. So the trapping energy is given as 0. A large polaron, wider than the cell, isn't ruled out.", "The remaining notes are on the crystal's structure and ground state.", "In r²SCAN+rVV10, a gap as narrow as this crystal's is often half the real one, or less."]}, "run_times": {"this_property": ["Our DFT code, r²SCAN single point, 2 runs (10 atoms): 9 s (36 k-points) and 24 s (144 k-points) on 4 vCPUs (AMD EPYC).", "Our DFT code, r²SCAN single point with band energies (10 atoms, 84 k-points, bands at 142 k-points): 16 s on 16 vCPUs (AMD EPYC).", "Our DFT code, r²SCAN single point with band energies, 3 runs (10 atoms, 84 k-points): from 18 s to 19 s (both of those: bands at 30 k-points) on 4 vCPUs (AMD EPYC), summing to 55 s.", "Our DFT code, r²SCAN DFPT Γ-point phonons, permittivity and Born charges with their ground state (10 atoms, 84 k-points, 360-point k-mesh for the density and further k-points of its own for the field's response): 4.4 min on 16 vCPUs (Intel Xeon).", "pydefect, finite-size charge corrections: 4 s on 4 vCPUs (Intel Xeon)."]}}